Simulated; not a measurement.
{"formula": "Ca2AlTiSi2O9F", "space_group": "P1", "property": "band gap", "method": {"name": "HSE06, without phonons or spin–orbit coupling, but for the values that name the coupling", "program": "dft"}, "notes": ["Coordinates of k are in the reciprocal axes of the conventional cell."], "caution": "The crystal's structure or ground state is in some doubt; see the notes after the results.", "structure": {"cell": {"a": 5.358, "b": 5.423, "c": 7.043, "alpha": 104.78, "beta": 104.12, "gamma": 105.8}, "sites": [["Ca", "1a", 0, 0, 0], ["Ca", "1a", 0.3387, 0.6746, 0.5297], ["Al", "1a", 0.6697, 0.3357, 0.7703], ["Ti", "1a", 0.6754, 0.3291, 0.2452], ["Si", "1a", 0.3473, 0.6474, 0.0104], ["Si", "1a", 0.9886, 0.0255, 0.5226], ["O", "1a", 0.0405, 0.5762, 0.8498], ["O", "1a", 0.2966, 0.0979, 0.6802], ["O", "1a", 0.3574, 0.4466, 0.1506], ["O", "1a", 0.4187, 0.9559, 0.1724], ["O", "1a", 0.5619, 0.6423, 0.8804], ["O", "1a", 0.7423, 0.2687, 0.0132], ["O", "1a", 0.772, 0.0322, 0.6495], ["O", "1a", 0.9148, 0.7136, 0.3686], ["O", "1a", 0.983, 0.2259, 0.3832], ["F", "1a", 0.5948, 0.4032, 0.5255]], "relaxed_in": "r²SCAN", "starting_structure": "a calculated one from the Materials Project"}, "values": {"band_gap_eV": 5.24, "gap_type": "indirect", "valence_top_at": "Γ", "conduction_bottom_at": "zone-boundary point k = (0.5, 0, 0)", "least_direct_gap_eV": 5.28, "least_direct_gap_at": "Γ", "band_gap_with_spin_orbit_eV": 5.24}, "ground_state": {"method": "r²SCAN", "program": "dft", "energy_above_hull_meV_per_atom": 0, "band_gap_eV": 3.87, "magnetic_order": "none"}, "notes_on_the_results": {"notes": ["Spin–orbit coupling doesn't change the gap in r²SCAN on this structure, and so is taken not to change HSE06's.", "The remaining notes are on the crystal's structure and ground state.", "Learned potentials relaxed some other structures of this formula and put them higher, and DFT didn't calculate them, so one may still be lower."], "on_the_method": {"known_error": "In our tests on 35 oxides of early transition metals to which it gave over 4 eV, HSE06's gap was always wider than the measured one, mostly an edge of absorption, by 1.0 eV on average."}}, "run_times": {"this_property": ["HSE06 single point with band energies (16 atoms, 36 k-points, bands at 8 k-points): 23 s on 16 vCPUs (AMD EPYC).", "r²SCAN+SOC single point with band energies (16 atoms, 60 k-points, with a search for the band edges over many further k-points): 54 s on 16 vCPUs (AMD EPYC).", "Together these used 21 vCPU-minutes.", "Of these, the runs added for a study of the band edges with spin–orbit coupling (methods run: r²SCAN+SOC) used 14 vCPU-minutes.", "A calculation may also rest on runs that weren't added for it."]}}